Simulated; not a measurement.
{"formula": "TlSrInTe3", "space_group": "Cmcm", "property": "relaxed structure and formation energy", "method": {"name": "r²SCAN+rVV10", "program": "our DFT code"}, "notes": ["A learned potential took the relaxation's first steps, and DFT finished it. No distortion of lower symmetry was looked for, except any that an order of spins or orbitals brings, so the crystal may be unstable against one.", "The values with spin–orbit coupling rest on a further run, with no atom moved. All the others leave it out. In our tests on six compounds, our DFT code and VASP differed by 0.01 eV per atom on average in the coupling's effect on the formation energy.", "The hull is built from a list of measured and predicted phases of these elements, in the same method. Most of those were relaxed by a learned potential and then loosely by DFT, which in a few left the potential's cell as it was.", "Without spin–orbit coupling, which lowers free atoms of Tl, Pb, Bi and Po, the cohesive energy is too high.", "A label such as Te1 counts that element's sites, in the structure's order.", "Our list of phases has no other structure of this formula, so none was compared.", "Without spin–orbit coupling, a narrow gap in r²SCAN+rVV10 of a compound of Sb, Te, Hg or Tl can be too wide as well as too narrow.", "With spin–orbit coupling a gap in r²SCAN+rVV10 is usually too narrow, so it needn't be nearer the real one than the gap without."], "structure": {"cell": {"a": 4.565, "b": 15.104, "c": 12.595}, "sites": [["Tl", "4c", 0, 0.2463, 0.25], ["Sr", "4a", 0, 0, 0], ["In", "4c", 0, 0.5427, 0.25], ["Te", "4c", 0, 0.9237, 0.25], ["Te", "8f", 0, 0.3518, 0.571]], "relaxed_in": "r²SCAN+rVV10", "before_relaxation": {"source": "a calculated one from the Open Quantum Materials Database", "space_group": "Cmcm", "cell": {"a": 4.578, "b": 15.623, "c": 12.793}, "sites": [["Tl", "4c", 0, 0.2438, 0.25], ["Sr", "4a", 0, 0, 0], ["In", "4c", 0, 0.5408, 0.25], ["Te", "4c", 0, 0.9245, 0.25], ["Te", "8f", 0, 0.3558, 0.573]]}}, "values": {"formation_energy_eV_per_atom": -0.931, "energy_above_hull_meV_per_atom": 66, "cohesive_energy_eV_per_atom": 3.34, "band_gap_eV": 1.07, "gap_is_direct": true, "least_direct_gap_eV": 1.07, "density_g_per_cm3": 6.04, "volume_Å3_per_atom": 36.18, "magnetic_order": "none", "formation_energy_with_spin_orbit_eV_per_atom": -0.904, "band_gap_with_spin_orbit_eV": 0.92, "least_direct_gap_with_spin_orbit_eV": 0.97, "dimensions_of_bonding": 3, "is_polar": false, "nearest_neighbours_Å": {"In–Te": 2.76, "Sr–Te": 3.32, "Tl–Te": 3.52}, "neighbours": {"Tl": "6 Te (2 at 3.52 and 4 at 3.53 Å) [TlTe₆ trigonal prism]", "Sr": "6 Te (4 at 3.32 and 2 at 3.35 Å) [SrTe₆ octahedron, angles 87 to 93°]", "In": "4 Te (2 at 2.76 and 2 at 2.90 Å) [InTe₄ tetrahedron, angles 104 to 111°]", "Te1": "2 In at 2.90 Å (104° apart), 2 Sr at 3.35 Å and 2 Tl at 3.52 Å", "Te2": "1 In at 2.76 Å, 2 Sr at 3.32 Å and 2 Tl at 3.53 Å"}, "shortest_distances_of_other_pairs_Å": {"Tl–In": 3.83, "Sr–In": 3.94}, "lowest_mixture_of_other_formulas": [{"formula": "TlInTe2", "space_group": "I4/mcm", "share_of_atoms": 0.667, "formation_energy_eV_per_atom": -0.476, "structure_is_from": "the Materials Project"}, {"formula": "SrTe", "space_group": "Fm-3m", "share_of_atoms": 0.333, "formation_energy_eV_per_atom": -2.04, "structure_is_from": "the Materials Project"}], "energy_above_that_mixture_meV_per_atom": 66}, "notes_on_the_results": {"notes": ["Through its 6 Te, Tl shares faces with 2 Tl, edges with 2 Sr and 3 In, and corners with 8 Sr and 2 In. Through its 6 Te, Sr shares edges with 2 Tl, 2 Sr and 4 In, and corners with 8 Tl and 2 Sr (Sr–Te–Sr 140°). Through its 4 Te, In shares edges with 3 Tl and 4 Sr, and corners with 2 Tl and 2 In (In–Te–In 104°).", "The formation energy is relative to hcp Tl, fcc Sr (ferromagnetic in r²SCAN+rVV10, unlike the real metal; the moments lower that metal by about 8 meV per Sr atom), fcc In and trigonal Te.", "No moments survive from a start with parallel spins.", "The band gap is direct, at Γ."], "on_the_method": {"known_error": "On compounds with a large volume per atom in our tests, it missed measured formation enthalpies by 0.06 eV per atom and volumes by 1.7% on average. Its competing phases and elements may have used any of our builds. Put on one zero, their energies agreed within 0.13 meV per atom in nine of ten, but about one magnetic run in fifty ended in another state."}}, "run_times": {"relaxation_and_ground_state": ["The learned potential PET-MAD, first guess at the structure, which DFT may not use (12 atoms): 9 s on 4 vCPUs (Intel Xeon).", "Our DFT code, r²SCAN+rVV10 single point, 2 runs (12 atoms): 14 s (20 k-points) and 34 s (24 k-points, spin-polarised) on 4 vCPUs (Intel Xeon).", "Our DFT code, r²SCAN+rVV10 relaxation, 2 runs (12 atoms): 16 s (24 k-points, 8 steps) and 17 s (96 k-points, 2 steps) on 16 vCPUs (Intel Xeon).", "Our DFT code, r²SCAN+rVV10 single point with band energies (12 atoms, 24 k-points, bands at 49 k-points): 18 s on 16 vCPUs (Intel Xeon).", "Our DFT code, r²SCAN+rVV10 single point with band energies (12 atoms, 24 k-points, bands at 4 k-points): 18 s on 4 vCPUs (Intel Xeon).", "Our DFT code, r²SCAN+rVV10+SOC single point with band energies, 2 runs (12 atoms, 20 k-points): 20 s (with a search for the band edges over many further k-points) and 23 s (bands at 10 k-points) on 16 vCPUs (Intel Xeon).", "Together these used 30 vCPU-minutes."]}}